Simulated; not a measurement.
{"formula": "Rb4RhSbCl12", "space_group": "P4/mmm", "property": "effective masses", "method": {"name": "r²SCAN+rVV10 without spin–orbit coupling or phonons, as the bare bands' conductivity masses, averaged over each edge's carriers at 300 K", "program": "The DFT code and BoltzTraP2 26.3.1"}, "notes": ["A carrier's mass is the harmonic mean over directions.", "The distance to the next band is the least at one k-point, among the states within 0.1 eV of the edge.", "Spin–orbit coupling on its heavy atoms can change the masses markedly.", "Values are capped at 50 mₑ. A heavier mass is only rough, and the interpolation's noise can make it far too light.", "The calculated cell is nearly 4 copies of a smaller one. That folds the bands, so the next band can be the same one, brought from another wavevector."], "caution": "Some of these results are doubtful; see the notes after them.", "structure": {"cell": {"a": 6.994, "c": 9.917}, "sites": [["Rb", "4i", 0, 0.5, 0.2229], ["Rh", "1a", 0, 0, 0], ["Sb", "1d", 0.5, 0.5, 0.5], ["Cl", "2g", 0, 0, 0.2381], ["Cl", "2h", 0.5, 0.5, 0.2585], ["Cl", "4j", 0.2383, 0.2383, 0], ["Cl", "4k", 0.258, 0.258, 0.5]], "relaxed_in": "r²SCAN+rVV10", "starting_structure": "a calculated one from the Materials Project"}, "values": {"electron_mass_mₑ": 1.1, "electron_masses_by_direction_mₑ": {"in the ab plane": 0.94, "along c": 1.6}, "electron_density_of_states_mass_mₑ": 1.0, "effective_density_of_conduction_states_at_300_K_per_cm3": 2.5e+19, "distance_to_the_next_conduction_band_eV": 2.02, "hole_mass_mₑ": 3.2, "hole_masses_by_direction_mₑ": {"in the ab plane": 2.1, "along c": "over 50"}, "hole_density_of_states_mass_mₑ": 4.3, "effective_density_of_valence_states_at_300_K_per_cm3": 2.2e+20, "distance_to_the_next_valence_band_eV": 0.11}, "ground_state": {"method": "r²SCAN+rVV10", "program": "dft", "energy_above_hull_meV_per_atom": 0, "magnetic_order": "none"}, "notes_on_the_results": {"notes": ["Holes: 2.13 mₑ in the ab plane and over 1700 along c, with a harmonic mean of 3.19. Their density-of-states mass, with all bands and valleys, is 4.26 mₑ. At the edge's own wavevector, the next band lies 0.25 eV lower. Among the states within 0.1 eV of the edge, that vertical distance falls to about 0.11 eV.", "The gap of these bands, 0.11 eV, is well under HSE06's with spin–orbit coupling, 1.15, but HSE06 can overstate the gaps of such compounds, so either may be the nearer.", "The remaining notes are on the crystal's structure and ground state.", "In r²SCAN+rVV10, a gap as narrow as this crystal's is often half the real one, or less."], "on_the_method": {"known_error": "We have no test on bands as narrow as its holes', whose masses depend strongly on the functional, and whose real carriers often hop as small polarons."}}, "run_times": {"this_property": ["r²SCAN+rVV10 single point with band energies, 5 runs (18 atoms, 64 k-points): from 14 s (bands at 39 k-points) to 36 s (bands at 320 k-points) on 16 vCPUs (Intel Xeon), summing to 2.2 min.", "BoltzTraP2, band interpolation and Boltzmann transport (18 atoms, 4 bands, 137 irreducible k-points): 2 s on 4 vCPUs (AMD EPYC).", "Together these used 35 vCPU-minutes."]}}